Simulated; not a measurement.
{"formula": "Ba5V3O12F", "space_group": "P6_3/m", "property": "point defect", "of": {"defect": "F vacancy"}, "method": {"name": "r²SCAN supercell at one k-point, searched from several starting structures in PBEsol, corrected for its size, and set against HSE06's band edges", "program": "VASP 6.6.1, with our DFT code for the band edges and the permittivity, and pydefect 0.10.1 for the correction", "known_error": "Seven anion vacancies' levels were 0.6 eV from measured ones on average; formation energies were 0.5 eV off for Schottky and Frenkel pairs, nearly all in halides, and a like calculation of neutral oxygen vacancies was 0.8 eV off."}, "notes": ["Charges from +1 to −1 were calculated, in a supercell of 84 atoms whose images lie 10.4 Å apart. There, at one mean-value k-point, away from Γ, VASP relaxed seven defect structures with PBEsol, and then, with r²SCAN, the best at each charge that the defect held. A relaxation stops, often at its first step in the second functional, once it is predicted to gain under 4 meV more in the first or 8 meV in the second, and that gain is counted. One that runs out of steps may have up to 50 meV left. The size correction (after Kumagai and Oba) uses a static permittivity of 10.0 to 10.6 by axis.", "The remaining notes are on the crystal's structure and ground state.", "In our tests on thirteen oxides of pentavalent V, the gap in r²SCAN was from 13% narrower than the measured one to 30% wider, and more often wider."], "values": {"host_band_gap_eV": 5.68, "stable_charges": [1, 0, -1], "transition_levels": [{"charges": "+1/0", "above_valence_band_eV": 4.55, "below_conduction_band_eV": 1.13}, {"charges": "0/-1", "above_valence_band_eV": 5.08, "below_conduction_band_eV": 0.6}], "formation_energy_with_fermi_level_at_valence_band_top_eV": {"+1": -3.99, "0": 0.56, "-1": 5.65}, "formation_energy_with_fermi_level_in_mid_gap_eV": -1.15, "growth_for_these_energies": {"favours_the_defect": "most", "chemical_potentials_from_elements_at_0_K_eV": {"F": -5.83}, "in_equilibrium_with": ["solid Ba₃V₂O₈ from the Materials Project", "solid Ba₂VO₄ from the Materials Project"]}, "opposite_growth": {"chemical_potentials_from_elements_at_0_K_eV": {"F": -3.13}, "in_equilibrium_with": ["O₂ gas at 1000 K and 1 bar", "solid BaF₂ from the Materials Project", "solid Ba₂V₂O₇ from the Materials Project"], "adds_to_formation_energy_eV": 2.69}, "unpaired_electrons": {"+1": 0, "0": 1, "-1": 2}, "capture_of_a_carrier": {"charge_before": 0, "captures": "hole", "zero_phonon_line_eV": 4.55, "relaxation_energy_eV": 0.7, "mean_phonon_energy_meV": 42, "huang_rhys_factor": 16.7, "classical_barrier_to_nonradiative_capture_eV": 5.35, "emission_peak_if_radiative_eV": 3.86, "emission_width_at_300_K_eV": 0.49}}, "structure": {"cell": {"a": 10.448, "c": 7.871}, "sites": [["Ba", "4f", "1/3", "2/3", 0.0006], ["Ba", "6h", 0.0151, 0.2552, 0.25], ["V", "6h", 0.4015, 0.3677, 0.25], ["O", "6h", 0.1549, 0.6739, 0.25], ["O", "6h", 0.5339, 0.1249, 0.25], ["O", "12i", 0.0918, 0.3466, 0.5765], ["F", "2a", 0, 0, 0.25]], "relaxed_in": "r²SCAN", "starting_structure": "a calculated one from the Materials Cloud three-dimensional crystals database, as copied in the data set Massive Atomic Diversity"}, "ground_state": {"method": "r²SCAN", "program": "our DFT code", "energy_above_hull_meV_per_atom": 0, "magnetic_order": "none"}, "notes_on_the_results": {"notes": ["Aligned by the mean electrostatic potential, HSE06's valence-band top lies 0.71 eV below r²SCAN's, and its conduction-band bottom 0.56 eV above r²SCAN's, whose gap is 4.41 eV with the supercell's settings. Unless it is said below, a deep level stays put while those edges move, so its depth changes by that edge's shift.", "At a charge of +1, its 3 nearest Ba (at first 2.59 Å away) move about 0.15 Å outwards. At a charge of 0, with one unpaired electron and 77% of the atoms' spin on two V and three Ba, its 3 nearest Ba (at first 2.59 Å away) move about 0.05 Å outwards. At a charge of −1, with two unpaired electrons and 45% of the atoms' spin on three V, its 3 nearest Ba (at first 2.59 Å away) move by under 0.05 Å on average.", "At a charge of 0 the defect can capture a hole from the valence-band top, which frees 4.55 eV. The atoms then move, by 3.4 amu^½ Å in mass-weighted distance, and give 0.70 eV to phonons, so the emission peaks at 3.86 eV. Of that relaxation, 0.30 eV is the correction for the cell's size, mostly for the ions' polarisation beyond it. The motion and its forces are only those within the cell. By the forces that set off that motion, the phonons' mean energy is 42 meV, and so the Huang–Rhys factor is 17. That makes the band 0.40 eV wide at half its height in the cold, and 0.49 eV at 300 K. The two states' parabolas cross 5.3 eV up, which is the classical barrier to capture without light. Any error in HSE06's gap passes into these energies. Stiff modes rule the phonons' mean energy, so the Huang–Rhys factor is a lower bound. The hole is taken from its band's edge, though by this method it first traps itself in this crystal, by 0.62 eV, which would lower the zero-phonon line by as much. In our tests in GaN, this method's emission peaks were 0.15 to 0.9 eV too low.", "F₂ and O₂ are taken as no richer than at 1000 K and 1 bar, and all else is at 0 K. With the Fermi level less than 3.99 eV above the valence-band top, or less than 0.04 eV below the conduction-band bottom, its energy is below zero, so it would form until it had pushed the Fermi level back.", "By this method, the last electron at a charge of −1 is bound hardly more deeply, if at all, than one that traps itself in the perfect crystal, which gains 0.89 eV with its self-interaction avoided. So it may belong or pass to the host, and that charge may not be stable. Each charge's spin was chosen at a k-point that splits degenerate levels, and in PBEsol unless another came close there, so a higher one may be the true one. In such a compound of V, HSE06's gap may be too wide as well as too narrow, and the levels' depths err with it. The edges' error also passes into the formation energies of charged states, and of those with a shallow or localised carrier."]}, "run_times": {"this_property": ["Our DFT code, r²SCAN single point (42 atoms, 3×3×3 k-mesh): 34 s on 4 vCPUs (Intel Xeon).", "Our DFT code, HSE06 single point with band energies (42 atoms, 12 k-points, bands at 2 k-points): 5.6 min on 16 vCPUs (Intel Xeon).", "Our DFT code, r²SCAN single point with band energies (42 atoms, 36 k-points, bands at 4 k-points): 8 s on 16 vCPUs (AMD EPYC).", "Our DFT code, r²SCAN DFPT Γ-point phonons, permittivity and Born charges with their ground state (42 atoms, 3×3×3 k-mesh, further k-points of its own for the field's response): 3.0 min on 16 vCPUs (AMD EPYC).", "pydefect, finite-size charge corrections, 8 runs: 2 to 4 s each on 4 vCPUs, summing to 22 s.", "Its runs, timed or not, include those on the perfect crystal, and any on an element, but not those behind its hull of competing phases."]}}